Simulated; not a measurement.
{"formula": "Sc4Ir3In", "space_group": "P4/mmm", "property": "electric field gradients and quadrupole couplings", "method": {"name": "r²SCAN", "program": "our DFT code", "known_error": "In our tests on 74 crystals, none a known magnet or with a U, 83 quadrupole couplings lay typically 10% from the measured ones, but small ones can be far off, and in four salts with nearly degenerate d orbitals Fe's Mössbauer splittings were mostly 1.6 to 3 times too large."}, "notes": ["The gradients are for atoms at rest. Vzz is the tensor's principal value of largest size. A coupling is the size of eQVzz/h, for the isotope's tabulated quadrupole moment Q (Stone, IAEA, INDC(NDS)-0833, 2021). A site's number counts its element's sites in the structure's order. The gradients are calculated with harder PAW data than usual, which can change the gradients at elements other than Ir by about a tenth.", "Spin–orbit coupling is left out, which can move the gradients at and beside Ir and In. In our tests it moved some heavy elements' by next to nothing, and Bi's in Bi₂Se₃ by over half."], "caution": "Some of these results are doubtful; see the notes after them.", "structure": {"cell": {"a": 4.579, "c": 6.793}, "sites": [["Sc", "4i", 0, 0.5, 0.2362], ["Ir", "1a", 0, 0, 0], ["Ir", "1b", 0, 0, 0.5], ["Ir", "1c", 0.5, 0.5, 0], ["In", "1d", 0.5, 0.5, 0.5]], "relaxed_in": "r²SCAN", "starting_structure": "a calculated one from the Alexandria database"}, "values": {"sites": {"Sc": {"Vzz_1e21_V_per_m2": 1.1, "asymmetry": 0.76, "isotope": "45Sc", "quadrupole_coupling_size_MHz": 5.84, "highest_NQR_line_MHz": 1.17}, "In": {"Vzz_1e21_V_per_m2": 1.84, "asymmetry": 0.0, "isotope": "115In", "quadrupole_coupling_size_MHz": 34.4, "highest_NQR_line_MHz": 5.74}}}, "ground_state": {"method": "r²SCAN", "program": "our DFT code", "energy_above_hull_meV_per_atom": 78, "magnetic_order": "ferromagnetic", "kind_of_order_is_decided_in_this_method": false}, "notes_on_the_results": {"notes": ["The run for the nuclei lost most of the crystal's weak moments, so its values aren't those of the magnetic state.", "At Ir1, a coarser mesh of k-points changes the gradient by 8%.", "At Ir3, a coarser mesh of k-points changes the gradient by 6%.", "By Löwdin's projections, Ir1's d orbitals hold 8.13 electrons, and dxy + dx²−y² − (dxz + dyz)/2 − dz² is −0.07, with z along the axis of Vzz; Ir2's d orbitals hold 8.12 electrons, and dxy + dx²−y² − (dxz + dyz)/2 − dz² is −0.02, with z along the axis of Vzz; Ir3's d orbitals hold 8.07 electrons, and dxy + dx²−y² − (dxz + dyz)/2 − dz² is −0.02, with z along the axis of Vzz. These counts move charge from anions to cations, so they compare only between sites with like neighbours, and to about 0.03 electron. A positive imbalance makes Vzz more positive, but uneven p orbitals, which aren't counted, often outweigh it.", "The gradient at Ir1, Ir2 and Ir3 is less sure than the known error says. In our repeats of gradients over 0.3 × 10²¹ V/m² that passed our other checks, our DFT code's and VASP's sizes differed by over a quarter at 17 of 48 sites of Ni and 12 of 44 of Ir, against 4% of all others.", "At Sc and In, a coarser mesh of k-points may change the gradient by up to a quarter, or by 0.04 × 10²¹ V/m² where it is small.", "The remaining notes are on the crystal's structure and ground state.", "The magnetic order is undecided, since the lowest states are too close to rank with confidence. DFT often gives a metal weak moments that the real one lacks, so this one's may not be real."]}, "run_times": {"this_property": ["Our DFT code, r²SCAN single point with electric field gradients, 2 runs (8 atoms, spin-polarised, 800 eV cutoff): 2.0 min (1,372 k-points) and 2.2 min (2,704 k-points) on 16 vCPUs (AMD EPYC).", "Our DFT code, r²SCAN single point (8 atoms, 648 k-points, spin-polarised): 89 s on 4 vCPUs (Intel Xeon).", "Together these used 72 vCPU-minutes."]}}